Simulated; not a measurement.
{"formula": "GaTiSe3", "space_group": "P2_1/m", "property": "relaxed structure and formation energy", "method": {"name": "r²SCAN+rVV10", "program": "dft", "known_error": "On layered crystals in our tests, it missed measured formation enthalpies by 0.08 eV per atom and volumes by 1.9% on average. Its competing phases and elements may have used any of our builds. Put on one zero, their energies agreed within 0.13 meV per atom in nine of ten, but about one magnetic run in fifty ended in another state."}, "notes": ["A learned potential took the relaxation's first steps, and DFT finished it. No distortion of lower symmetry was looked for, except any that an order of spins or orbitals brings, so the crystal may be unstable against one.", "The hull is built from a list of measured and predicted phases of these elements, in the same method. Most of those were relaxed by a learned potential and then loosely by DFT, which in a few left the potential's cell as it was.", "In our tests the cohesive energies of 22 transition metals missed by 0.4 eV per atom on average, and a compound carries its elements' errors in proportion.", "A label such as Se1 counts that element's sites, in the structure's order.", "Our list of phases has no other structure of this formula, so none was compared.", "r²SCAN+rVV10 can give a metal moments that are too large, or that the real one lacks, and can choose the wrong order."], "caution": "Some of these results are doubtful; see the notes after them.", "values": {"formation_energy_eV_per_atom": -0.97, "energy_above_hull_meV_per_atom": 83, "cohesive_energy_eV_per_atom": 4.18, "band_gap_eV": 0.0, "states_at_fermi_level_per_eV_per_atom": 0.17, "unenhanced_sommerfeld_coefficient_mJ_per_K2_per_mol_of_atoms": 0.39, "density_g_per_cm3": 5.01, "volume_Å3_per_atom": 23.5, "magnetic_order": "antiferromagnetic", "kind_of_order_is_decided_in_this_method": true, "net_moment_μB_per_formula_unit": 0.0, "dimensions_of_bonding": 2, "is_polar": false, "nearest_neighbours_Å": {"Ga–Se": 2.35, "Ti–Se": 2.53}, "neighbours": {"Ga": "4 Se (1 at 2.35, 2 at 2.38 and 1 at 2.55 Å) [GaSe₄ tetrahedron, angles 95 to 123°]", "Ti": "6 Se at 2.53 to 2.74 Å and 2 Ti at 3.36 Å [TiSe₆ octahedron, angles 80 to 99°]", "Se1": "3 Ti (1 at 2.53 and 2 at 2.63 Å) and 1 Ga at 2.55 Å", "Se2": "1 Ga at 2.35 Å and 2 Ti at 2.61 Å", "Se3": "2 Ga at 2.38 Å (102° apart) and 1 Ti at 2.74 Å"}, "shortest_distances_of_other_pairs_Å": {"Ga–Ti": 3.63, "Ga–Ga": 3.71}, "lowest_mixture_of_other_formulas": [{"formula": "TiSe2", "space_group": "P-3m1", "share_of_atoms": 0.6, "formation_energy_eV_per_atom": -1.304, "structure_is_from": "the Materials Project"}, {"formula": "GaSe", "space_group": "R3m", "share_of_atoms": 0.4, "formation_energy_eV_per_atom": -0.676, "structure_is_from": "the Materials Project"}], "energy_above_that_mixture_meV_per_atom": 83}, "structure": {"cell": {"a": 6.341, "b": 3.713, "c": 10.031, "beta": 95.63}, "sites": [["Ga", "2e", -0.0002, 0.25, 0.2321], ["Ti", "2e", 0.5322, 0.25, 0.6402], ["Se", "2e", 0.2314, 0.25, 0.4553], ["Se", "2e", 0.6278, 0.25, 0.2168], ["Se", "2e", 0.8274, 0.25, 0.859]], "relaxed_in": "r²SCAN+rVV10", "before_relaxation": {"source": "a calculated one from the Alexandria database", "space_group": "P2_1/m", "cell": {"a": 6.457, "b": 3.726, "c": 10.605, "beta": 95.55}, "sites": [["Ga", "2e", 0.0016, 0.25, 0.2439], ["Ti", "2e", 0.5305, 0.25, 0.6342], ["Se", "2e", 0.237, 0.25, 0.4574], ["Se", "2e", 0.6296, 0.25, 0.2304], ["Se", "2e", 0.8197, 0.25, 0.8425]]}}, "notes_on_the_results": {"notes": ["The states at the Fermi level are averaged over about 0.1 eV. Its bands overlap so little that this average may be what gives it most of them, so they and the Sommerfeld coefficient are only rough.", "Through its 4 Se, Ga shares edges with 2 Ti, and corners with 2 Ga (Ga–Se–Ga 102°) and 3 Ti. Through its 6 Se, Ti shares edges with 2 Ga and 4 Ti, and corners with 3 Ga.", "The strongest bonds, judged by their lengths, form layers, and the shortest contact between those is Ga–Se at 3.79 Å.", "The formation energy is relative to α-Ga, ω-Ti (lower in r²SCAN+rVV10 than its usual form) and trigonal Se.", "It has no gap, as the valence and conduction bands overlap, by at least 0.09 eV.", "Its bands, in r²SCAN+rVV10, touch or overlap only slightly, and that functional can close a real gap."]}, "run_times": {"relaxation_and_ground_state": ["The learned potential PET-MAD, first guess at the structure, which DFT may not use (10 atoms): 12 s on 4 vCPUs (AMD EPYC).", "r²SCAN+rVV10 single point (10 atoms, 36 k-points, spin-polarised): 14 s on 4 vCPUs (AMD EPYC).", "r²SCAN+rVV10 single point, 13 runs (light settings): from 7 s (10 atoms, 192 k-points) to 42 s (40 atoms, 48 k-points, spin-polarised) on 16 vCPUs, summing to 4.0 min.", "r²SCAN+rVV10 relaxation, 4 runs (spin-polarised): from 22 s (10 atoms, 400 k-points, 2 steps) to 72 s (20 atoms, 196 k-points, 5 steps) on 16 vCPUs, summing to 2.5 min.", "r²SCAN+rVV10 single point with band energies, 3 runs (20 atoms, 196 k-points, spin-polarised): from 42 s (bands at 29 k-points) to 1.8 min (bands at 161 k-points) on 16 vCPUs, summing to 3.8 min.", "Together these used 2.8 vCPU-hours."]}}